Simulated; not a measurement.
{"formula": "ScMnRh6", "space_group": "P4/mmm", "property": "plasma frequency and Fermi velocity", "method": {"name": "r²SCAN", "program": "The DFT code and BoltzTraP2 26.3.1", "known_error": "In our tests on 28 metals, its plasma frequencies missed the measured ones by 13% in the median and were mostly too high, most of all in the magnets Fe and FeSn, at 1.7 and 2.6 times the measured."}, "notes": ["The sums over the Fermi surface are at 300 K, without spin–orbit coupling. The plasma frequency is Drude's, unscreened. All electrons are taken to have one mean free path λ, which isn't calculated. Correlations that make electrons heavier are left out.", "These are the figures of the magnetic order that is given, and can change much with that order.", "The remaining notes are on the crystal's structure and ground state.", "r²SCAN can give a metal moments that are too large, or that the real one lacks, and can choose the wrong order."], "caution": "Some of these results are doubtful; see the notes after them.", "values": {"plasma_frequency_eV": 4.01, "rms_fermi_velocity_1e5_m_per_s": 3.39, "resistivity_times_mean_free_path_1e-16_ohm_m2": 11.6, "lowest_plasma_frequency_eV": 3.91, "highest_plasma_frequency_eV": 4.06, "resistivity_times_mean_free_path_along_best_axis_1e-16_ohm_m2": 11.4, "resistivity_times_mean_free_path_along_worst_axis_1e-16_ohm_m2": 12.1}, "structure": {"cell": {"a": 5.453, "c": 3.84}, "sites": [["Sc", "1a", 0, 0, 0], ["Mn", "1c", 0.5, 0.5, 0], ["Rh", "2f", 0, 0.5, 0], ["Rh", "4k", 0.2565, 0.2565, 0.5]], "relaxed_in": "r²SCAN", "starting_structure": "a calculated one from the Alexandria database"}, "ground_state": {"method": "r²SCAN", "program": "dft", "energy_above_hull_meV_per_atom": 24, "magnetic_order": "antiferromagnetic"}, "notes_on_the_results": {"notes": ["The plasma frequency is 4.06 eV in the ab plane and 3.91 along c, with a root mean square of 4.01. On their own k-mesh, these sums have 0.76 states per eV and atom at the Fermi level.", "The resistivity times λ is 11.4 × 10⁻¹⁶ Ω m² in the ab plane and 12.1 along c, with a harmonic mean of 11.6.", "A check of the slopes at some points suggests that the interpolation makes the plasma frequency about 4% too low."]}, "run_times": {"this_property": ["r²SCAN single point with band energies, 70 runs (16 atoms, 400 k-points, spin-polarised): from 27 s (bands at 48 k-points) to 74 s (bands at 315 k-points) on 16 vCPUs (AMD EPYC), summing to 57 min.", "BoltzTraP2, band interpolation and Boltzmann transport, 5 runs (16 atoms): from 6 s (30 bands, 100 irreducible k-points) to 31 s (30 bands, 1,530 irreducible k-points) on 4 vCPUs (AMD EPYC), summing to 62 s.", "BoltzTraP2, band interpolation and Boltzmann transport, 2 runs (16 atoms, 30 bands): 1.8 min (4,056 irreducible k-points) and 12 min (11,016 irreducible k-points) on 32 vCPUs (AMD EPYC).", "Together these used 23 vCPU-hours."]}}